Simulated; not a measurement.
{"formula": "Li2PtH2", "space_group": "Immm", "property": "vacancy", "of": {"defect": "H vacancy", "charge": 0}, "method": {"name": "r²SCAN supercell, relaxed in a fixed cell", "program": "dft", "known_error": "In 25 pure metals the vacancy's energy was 0.3 eV from the measured one on average and up to 1.1 eV off; no alloy or metallic compound was checked, and of magnetic compounds only two oxides, whose O vacancies were 0.3 and 0.9 eV too high."}, "notes": ["It is in a supercell of 75 atoms that repeats every 9.7 Å.", "In the compound the chemical potential of H is at most its element's, and wherever it is lower, the vacancy costs less by as much.", "The values leave out spin–orbit coupling."], "values": {"formation_energy_with_its_atom_put_in_its_element_eV": 1.33, "the_same_with_no_atom_moved_eV": 1.53, "element_as": "H₂ molecules", "change_of_net_moment_muB": 0.0}, "structure": {"cell": {"a": 3.02, "b": 3.241, "c": 10.052}, "sites": [["Li", "4i", 0, 0, 0.3619], ["Pt", "2a", 0, 0, 0], ["H", "4i", 0, 0, 0.1641]], "relaxed_in": "r²SCAN", "starting_structure": "a calculated one from the Materials Project"}, "ground_state": {"method": "r²SCAN", "program": "dft", "energy_above_hull_meV_per_atom": 0, "magnetic_order": "none"}, "notes_on_the_results": {"notes": ["Relaxing moves the nearest atom, Pt, by 0.09 Å inwards.", "A learned potential (PET-OMat) gave DFT its first guess, and found no other low minimum by pushing the atoms around this vacancy."]}, "run_times": {"this_property": ["The learned potential PET-OMat, relaxations of a supercell with a vacancy (74 atoms, 1 defect position): 84 s on 16 vCPUs (AMD EPYC).", "r²SCAN relaxation in a fixed cell, 2 runs (3×3×3 k-mesh, 5 steps): 31 s (75 atoms) and 61 s (74 atoms) on 16 vCPUs (Intel Xeon).", "r²SCAN single point, 5 runs: from 15 s (5 atoms, 3,000 k-points) to 1.7 min (74 atoms, 200 k-points) on 16 vCPUs (Intel Xeon), summing to 4.8 min.", "r²SCAN single point (5 atoms, 405 k-points): 5 s on 4 vCPUs (AMD EPYC).", "Together these used 2.1 vCPU-hours.", "Its runs, timed or not, include those on the perfect crystal, but not any shared ones behind its element's energy."]}}